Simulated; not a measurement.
{"formula": "NaAgP2O6", "space_group": "C2/c", "property": "Bader charges", "method": {"name": "r²SCAN, with Bader's analysis of the density", "program": "our DFT code", "known_error": "In our tests on over 100 crystals, our DFT code's and VASP's mean charges of an element differed by 0.01 e in the median, and by about 0.3 e at most, in perchlorates, where our DFT code's match a calculation with all the electrons."}, "notes": ["Sites are numbered by element in the order of the structure's list, and are given only where an element's atoms differ by 0.05 e or more.", "A Bader charge is not an oxidation state: in a salt it's usually smaller, and in an alloy it also counts how the atoms share the space.", "Our own script averages the atoms' charges, and gives any maximum of the density on a bond between two like atoms of a non-metal or metalloid to those atoms.", "The remaining notes are on the crystal's structure and ground state.", "r²SCAN puts Cu's and Ag's filled d levels too high, so such a compound's gap is typically 0.8 to 1.5 eV too narrow, and can close."], "values": {"mean_charges_e": {"Na": 0.91, "Ag": 0.76, "P": 3.84, "O": -1.56}, "charges_of_unlike_sites_e": {"O1": -1.54, "O2": -1.52, "O3": -1.61}, "mean_basin_volumes_Å3": {"Na": 8.7, "Ag": 17.3, "P": 3.0, "O": 15.4}}, "structure": {"cell": {"a": 10.378, "b": 10.295, "c": 4.67, "beta": 95.71}, "sites": [["Na", "4e", 0, 0.213, 0.25], ["Ag", "4e", 0, 0.5966, 0.25], ["P", "8f", 0.2162, 0.0876, 0.7778], ["O", "8f", 0.1321, 0.1983, 0.6823], ["O", "8f", 0.1398, 0.3993, 0.204], ["O", "8f", 0.1717, 0.0394, 0.0828]], "relaxed_in": "r²SCAN", "starting_structure": "a calculated one from the Alexandria database"}, "ground_state": {"method": "r²SCAN", "program": "our DFT code", "energy_above_hull_meV_per_atom": 24, "magnetic_order": "none"}, "run_times": {"this_property": ["Our DFT code, r²SCAN single point with Bader charges (20 atoms, 168 k-points): 12 s on 16 vCPUs (Intel Xeon)."]}}